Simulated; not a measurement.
{"formula": "Y2Mo3O12", "space_group": "Pbcn", "property": "a calculation that gave no result", "of": {"calculation": "a search for hops in a learned potential", "settings": {"ion": "O", "by": "interstitial"}}, "method": {"name": "a search for hops in a learned potential, for the crystal as relaxed in r²SCAN", "program": "UPET 0.3.1, and the DFT code"}, "notes": ["The remaining notes are on the crystal's structure and ground state.", "A real form can lie above another if it is made at high pressure or temperature. DFT can also misrank two forms, as r²SCAN puts rutile above anatase, and hcp Co above bcc.", "In a wide-gap oxide of Ti, V, Nb, Ta, Mo or W, the gap in r²SCAN is typically 0 to 15% below the measured edge of absorption, by our tests."], "caution": "The crystal's structure or ground state is in some doubt; see the notes after the results.", "structure": {"cell": {"a": 13.981, "b": 10.019, "c": 10.128}, "sites": [["Y", "8d", 0.118, 0.2492, 0.0327], ["Mo", "4c", 0, 0.974, 0.25], ["Mo", "8d", 0.1434, 0.3924, 0.3838], ["O", "8d", 0.0329, 0.3214, 0.4286], ["O", "8d", 0.0606, 0.1273, 0.865], ["O", "8d", 0.0835, 0.0762, 0.1675], ["O", "8d", 0.1395, 0.4338, 0.9111], ["O", "8d", 0.1645, 0.361, 0.215], ["O", "8d", 0.2353, 0.3212, 0.4802]], "relaxed_in": "r²SCAN", "starting_structure": "a calculated one from the Materials Project"}, "ground_state": {"method": "r²SCAN", "program": "dft", "energy_above_hull_meV_per_atom": 8, "magnetic_order": "none"}, "notes_on_the_results": {"notes": ["No barrier is given for interstitial O, since the search in the learned potential failed to reach the saddle of a hop that may decide the barrier, and a second search, in PET-OMat, gave no sound path either. So DFT had no sound path to calculate. The search ran in the learned potential PET-MAD, in a supercell of 68 atoms that repeats every 10.0 Å, with the crystal's lattice held. The interstitial and its saddles were then relaxed again in a cell of 272 atoms (20.0 Å), whose energies are given. The potential has no notion of charge. The interstitial can rest in several forms. Form A is at (0.11, 0.43, 0.19), with 1 Mo at 2.03 Å and 1 O at 1.50 Å. Form B, which is 0.01 eV higher, is at (0.22, 0.24, 0.46), with 1 Mo at 2.02 Å and 1 O at 1.50 Å. Form C, which is 0.02 eV higher, is at (0.08, 0.02, 0.10), with 1 Mo at 1.96 Å and 1 O at 1.50 Å. Form D, which is 0.03 eV higher, is at (0.57, 0.06, 0.10), with 1 Mo at 1.98 Å and 1 O at 1.50 Å. Form E, which is 0.06 eV higher, is at (0.30, 0.07, 0.43), with 1 Mo at 1.96 Å and 1 O at 1.50 Å. Form F, which is 0.09 eV higher, is a pair of O atoms 1.55 Å apart that share one O2 site. Form G, which is 0.07 eV higher, is a pair of O atoms 1.42 Å apart that share one O2 site. Form I, which is 0.08 eV higher, is a pair of O atoms 1.51 Å apart that share one O1 site. Form J, which is 0.09 eV higher, is at (0.28, 0.41, 0.45), with 1 Mo at 2.01 Å and 1 O at 1.50 Å. Form K, which is 0.12 eV higher, is at (0.51, 0.34, 0.11), with 1 Mo at 2.02 Å and 1 O at 1.50 Å. Form L, which is 0.13 eV higher, is at (0.00, 0.38, 0.12), with 1 Mo at 2.02 Å and 1 O at 1.50 Å. Form M, which is 0.19 eV higher, is at (0.02, 0.14, 0.17), with 1 Mo at 2.02 Å and 1 O at 1.50 Å. Form H is 0.09 eV higher, N is 0.07 eV higher and O is 0.25 eV higher. Energies are counted from the interstitial's lowest form. The interstitial's lowest hops are one from form B to form J, in which 2 atoms move together, by 1.06 and 0.90 Å, with its saddle at 0.14 eV; one from form G to form F, of 1.64 Å, at 0.17 eV; one from form G to form K, in which 2 atoms move together, by 1.35 and 0.78 Å, at 0.19 eV; one from form I to form L, in which 2 atoms move together, by 1.31 and 0.82 Å, at 0.21 eV; one from form C to form M, in which 2 atoms move together, by 1.12 and 0.91 Å, at 0.25 eV. Of 160 candidate hops, 22 were followed to a saddle. As the potential relaxes them, without DFT, the hops that it followed to a saddle cross the crystal along b at 1.72 eV, which is at best an upper limit. That figure doesn't count as a value. Halfway along, and roughly relaxed by the potential in the smaller cell, 4 hops whose saddles weren't reached lie at 0.16 eV, 0.18 eV, 0.20 eV and 0.23 eV. The search broke down there, so that is no result. 3 of their bands had their highest images at 1.87 eV, 2.14 eV and 7.98 eV when given up, which is no result either. The search was then repeated with PET-OMat as the potential. As the potential relaxes them, without DFT, the hops that it followed to a saddle cross the crystal along c at 0.81 eV, which fails a check and may be far off. That figure doesn't count as a value. Halfway along, and roughly relaxed by the potential in the smaller cell, 5 hops whose saddles weren't reached lie at 0.06 eV, 0.11 eV, 0.20 eV, 0.24 eV and 0.28 eV. The search broke down there, so that is no result. One of their bands had its highest image at 2.88 eV when given up, which is no result either. Every barrier, place, length and energy here, but the perfect crystal's, comes from structures that the learned potential relaxed and DFT didn't. Fixed settings of the search for hops, unless a run says otherwise: BFGS relaxes the defect's forms to 0.015 eV/Å or for 150 steps, whichever comes first. Each hop is first relaxed halfway along, in up to 5 of the roomiest ways past the atoms in between. Only hops that may bear on a barrier, and a few more, get a band, by one of those ways. Another way gets one only if its middle lies below that band's top, so a lower way can be missed. A band starts with 5 to 9 images between its ends, and has springs of 1 eV/Å² and the improved tangent. FIRE moves it to 0.3 eV/Å or for 25 steps, and then, with its top image climbing and looser limits for the others, to 0.04 eV/Å or for 80 steps. A band that passes a resting place is split there. A top image that hasn't settled is then moved on its own, by BFGS. A hop is given up if its ends relax to other places, if over 0.12 eV/Å is left on its top image, or if an atom jumps over 2.2 Å between images. In a larger cell BFGS relaxes each form and saddle to 0.01 eV/Å or for 110 steps, with a saddle kept from moving along its band. Any band still running 120 minutes into the search is stopped, and so is any relaxation at 180 minutes. Within one search, any second potential only recalculates the energies, with no atom moved, and its figures aren't given here.", "The remaining notes are on the crystal's structure and ground state.", "The crystal lies 8 meV per atom above another structure of this formula, one built by analogy with a form of Sm₂Mo₃O₁₂, in space group C2/c."]}, "run_times": {"this_calculation": ["The learned potential PET-MAD, relaxations and nudged elastic bands for an interstitial's hops, then single points of the smaller cell in PET-OMat (69 atoms, at least 22 paths, minima and saddles relaxed again with 273 atoms): 2.2 h on 16 vCPUs (Intel Xeon).", "The learned potential PET-OMat, relaxations and nudged elastic bands for an interstitial's hops, then single points of the smaller cell in PET-MAD (69 atoms, at least 43 paths, minima and saddles relaxed again with 273 atoms): 2.1 h on 16 vCPUs (AMD EPYC).", "Together these used 69 vCPU-hours."]}}